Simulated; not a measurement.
{"formula": "MnGeO", "space_group": "Pmn2_1", "property": "plasma frequency and Fermi velocity", "method": {"name": "r²SCAN", "program": "The DFT code and BoltzTraP2 26.3.1", "known_error": "In our tests on 28 metals, its plasma frequencies missed the measured ones by 13% in the median and were mostly too high, most of all in the magnets Fe and FeSn, at 1.7 and 2.6 times the measured."}, "notes": ["BoltzTraP2 interpolated the bands from 1178 irreducible k-points. The sums over the Fermi surface are at 300 K, without spin–orbit coupling. The plasma frequency is Drude's, unscreened. All electrons are taken to have one mean free path λ, which isn't calculated. Correlations that make electrons heavier are left out.", "These are the figures of the magnetic order that is given, and can change much with that order.", "The remaining notes are on the crystal's structure and ground state.", "Without a U, r²SCAN can turn an insulating oxide or halide with moments into a metal.", "r²SCAN can give a metal moments that are too large, or that the real one lacks, and can choose the wrong order.", "r²SCAN's large moments on Mn made several metals' volumes over 5% too large in our tests."], "caution": "The crystal's structure or ground state is in some doubt; see the notes after the results.", "values": {"plasma_frequency_eV": 4.1, "rms_fermi_velocity_1e5_m_per_s": 6.79, "resistivity_times_mean_free_path_1e-16_ohm_m2": 21.0, "lowest_plasma_frequency_eV": 1.97, "highest_plasma_frequency_eV": 6.08, "resistivity_times_mean_free_path_along_best_axis_1e-16_ohm_m2": 9.99, "resistivity_times_mean_free_path_along_worst_axis_1e-16_ohm_m2": 83.1, "spin_polarisation_of_current_percent": -2}, "structure": {"cell": {"a": 3.049, "b": 5.773, "c": 4.716}, "sites": [["Mn", "2a", 0, 0.1835, 0], ["Ge", "2a", 0, 0.6395, 0.0966], ["O", "2a", 0, 0.8648, 0.7953]], "relaxed_in": "r²SCAN", "starting_structure": "a calculated one from the Alexandria database"}, "ground_state": {"method": "r²SCAN", "program": "dft", "energy_above_hull_meV_per_atom": 278, "magnetic_order": "ferromagnetic", "kind_of_order_is_decided_in_this_method": false}, "notes_on_the_results": {"notes": ["The plasma frequency is 6.08 eV along a, 3.11 along c and 1.97 along b, with a root mean square of 4.10.", "The resistivity times λ is 9.99 × 10⁻¹⁶ Ω m² along a, 32.8 along c and 83.1 along b, with a harmonic mean of 21.0.", "The mean plasma frequency is 2.87 eV for the majority spin and 2.93 eV for the minority spin, which add in squares. In these sums the two spins have 0.13 and 0.07 states per eV and atom, with root-mean-square velocities of 5.83 and 8.34 × 10⁵ m/s. With one relaxation time, the current's spin polarisation is 2%, in favour of the minority spin.", "The remaining notes are on the crystal's structure and ground state.", "The crystal's relaxation began in space group Cmc2_1 with 6 atoms in the primitive cell, and didn't keep that symmetry.", "The magnetic order is undecided, since an order that lay near or below parallel spins in rougher runs has no final run on this structure."]}, "run_times": {"this_property": ["r²SCAN single point with band energies, 4 runs (6 atoms, 1,008 k-points, spin-polarised): from 31 s (bands at 421 k-points) to 64 s (bands at 589 k-points) on 16 vCPUs, summing to 3.1 min.", "BoltzTraP2, band interpolation and Boltzmann transport, 2 runs (6 atoms, 4 bands): 6 s (421 irreducible k-points) and 9 s (1,178 irreducible k-points) on 4 vCPUs (AMD EPYC).", "Together these used 51 vCPU-minutes."]}}